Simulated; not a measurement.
{"formula": "Tl3Ce2MnSe6", "space_group": "C2/m", "property": "magnetic ground state among collinear orders", "method": {"name": "r²SCAN+rVV10", "program": "dft", "known_error": "On compounds of Ce, Yb and the actinides in our tests, it told rightly whether a magnet has a net moment or is an antiferromagnet in 29 of 41, and gave moments to 30 of 43 that have no magnetic order. Its competing phases and elements may have used any of our builds. Put on one zero, their energies agreed within 0.13 meV per atom in nine of ten, but about one magnetic run in fifty ended in another state."}, "notes": ["The moments are spins alone, and a site's is that within a sphere whose radius is about 0.4 of its atom's shortest bond.", "The values with spin–orbit coupling rest on a further run, with no atom moved and the spins started along c. All the others leave it out. A small change in Ce's spin doesn't show that the coupling matters little.", "r²SCAN leaves the 4f electron of trivalent Ce at the Fermi level, which can make an insulator a metal. A partly filled 4f shell has several states in r²SCAN, and a calculation can end in one that is up to 0.1 eV per atom above the lowest.", "Plain r²SCAN's moments in the antiferromagnetic metals that we tested were about right where the measured ones are large, but 1 to 2 μB too high where those are about 2 μB or less. Plain r²SCAN also gives moments, small or large, to many metals that have no magnetic order.", "Without a U, r²SCAN+rVV10 can turn an insulating sulfide or selenide with moments into a metal, as r²SCAN did GaV₄S₈ in our tests, though most such metals had no gap in HSE06 either.", "The moment on Ce is the spin alone, without the orbital moment, which opposes the spin and is usually larger."], "caution": "Some of these results are doubtful; see the notes after them.", "values": {"magnetic_order": "antiferromagnetic", "kind_of_order_is_decided_in_this_method": false, "net_moment_μB_per_formula_unit": 0.0, "site_moments_μB": {"Ce": [0.62, -0.62], "Mn": [4.45, -4.45]}, "with_spin_orbit": {"sizes_of_spin_moments_μB": {"Ce": 0.6, "Mn": 4.45}}, "without_it_on_the_same_k_points": {"sizes_of_spin_moments_μB": {"Ce": 0.62, "Mn": 4.45}}, "list_of_orders": [{"order": "spins opposed in 2/3 of the Mn–Mn pairs at 7.18 Å, all of the Ce–Ce pairs at 4.13 Å, half at 4.15 Å, 1/3 of the Ce–Mn pairs at 4.15 Å and half at 8.01 Å", "energy_meV_per_magnetic_atom": -32}, {"order": "the ground state's order (spins opposed in 2/3 of the Mn–Mn pairs at 7.18 Å, none of the Ce–Ce pairs at 4.13 Å, all at 4.15 Å, 1/3 of the Ce–Mn pairs at 4.15 Å and all at 8.01 Å)", "energy_meV_per_magnetic_atom": -32}, {"order": "spins opposed in 2/3 of the Mn–Mn pairs at 7.18 Å, none of the Ce–Ce pairs at 4.13 Å, all at 4.15 Å, 1/3 of the Ce–Mn pairs at 4.15 Å and none at 8.01 Å", "energy_meV_per_magnetic_atom": -30}, {"order": "Ce opposed to Mn (spins opposed in none of the Mn–Mn pairs at 7.18 Å, none of the Ce–Ce pairs at 4.13 Å, none at 4.15 Å, all of the Ce–Mn pairs at 4.15 Å and all at 8.01 Å)", "energy_meV_per_magnetic_atom": -25}, {"order": "parallel spins", "energy_meV_per_magnetic_atom": 0}]}, "structure": {"cell": {"a": 7.179, "b": 12.415, "c": 8.03, "beta": 107.39}, "sites": [["Tl", "2a", 0, 0, 0], ["Tl", "4g", 0, 0.3298, 0], ["Ce", "4h", 0, 0.1661, 0.5], ["Mn", "2d", 0, 0.5, 0.5], ["Se", "4i", 0.2477, 0, 0.7083], ["Se", "8j", 0.2277, 0.3402, 0.7035]], "relaxed_in": "r²SCAN+rVV10", "starting_structure": "a calculated one from the Alexandria database"}, "ground_state": {"method": "r²SCAN+rVV10", "program": "dft", "energy_above_hull_meV_per_atom": 25}, "notes_on_the_results": {"notes": ["By their coarse meshes of k-points, the list's energies can be several meV off.", "The magnetic order is undecided, since the lowest states are too close to rank with confidence. One of them has a net moment of 5.0 μB per formula unit, and the values are for another. Mn spins are opposed in 2/3 of the Mn–Mn pairs at 7.17 Å and in all at 8.03 Å. Ce spins are parallel out to 4.12 Å, and opposed in all of the Ce–Ce pairs at 4.15 Å.", "This is the lowest state found from 11 collinear starts. The list's distances and energies, per Ce or Mn atom, are from rougher runs with fewer k-points, on the structure relaxed from parallel spins. With the two compared states relaxed and with the full k-points, this state lies 32 meV per Ce or Mn atom below parallel spins. The list leaves out further states, from −29 up.", "The ground state's Fermi level lies less than 0.1 eV below a gap of about 0.6 eV, with 2 holes between them for every 24 atoms."]}}